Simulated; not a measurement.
{"formula": "Bi2O2Se", "space_group": "I4/mmm", "property": "phonon-limited carrier mobility", "of": {"carriers": "electrons"}, "method": {"name": "Iterated Boltzmann equation with all phonons and electron–phonon matrix elements in PBEsol at the structure given, dipoles and quadrupoles included, on bands that our own script fitted to HSE06's, with spin–orbit coupling in the bands but not in the permittivities", "program": "ABINIT 10.8.3, and our DFT code for HSE06's bands", "known_error": "It leaves out defects, dopants, polarons and two-phonon scattering, and in our tests ten mobilities of crystals without oxygen came out 0.7 to 3.2 times those measured, and those of KTaO₃'s and anatase's electrons, which lie in bands of d states, five and eight times."}, "notes": ["The conductivity mass is the harmonic mean over three axes.", "Values without an axis are means over directions.", "Spin–orbit coupling, which the permittivities lack, can bring the bands' edges up to about 1 eV closer with so heavy an element, so the electronic permittivity may be too low.", "The acoustic phonons' share is that of the resistivity's mean over directions, on the coarser mesh of wavevectors.", "The remaining notes are on the crystal's structure and ground state.", "Without spin–orbit coupling, the gap in r²SCAN of a compound of Pb, Bi or Po can be far wider than the real one, as it is in PbTe and Bi₂Te₃.", "With spin–orbit coupling a gap in r²SCAN is usually too narrow, so it needn't be nearer the real one than the gap without."], "caution": "Some of these results are doubtful; see the notes after them.", "values": {"drift_mobility_300K_cm2_per_V_s": 310, "drift_mobility_by_axis_300K_cm2_per_V_s": {"a": 400, "c": 150}, "weighted_mobility_300K_cm2_per_V_s": 31, "diffusion_coefficient_300K_cm2_per_s": 8.0, "momentum_relaxation_time_300K_fs": 35, "acoustic_branches_share_of_resistance_to_nearest_5_percent": 0, "conductivity_mass_300K_in_electron_masses": 0.2, "conductivity_mass_by_axis_300K_in_electron_masses": {"a": 0.15, "c": 0.52}, "density_of_states_mass_of_all_valleys_300K_in_electron_masses": 0.22, "effective_density_of_states_300K_1e19_per_cm3": 0.25, "modelled_seebeck_coefficient_at_1e18_per_cm3_300K_microvolt_per_K": -260, "modelled_highest_power_factor_300K_microwatt_per_cm_K2": 4.3, "electronic_permittivity": 11.1, "static_permittivity": null, "highest_phonon_energy_meV": 62}, "structure": {"cell": {"a": 3.893, "c": 12.287}, "sites": [["Bi", "4e", 0, 0, 0.3524], ["O", "4d", 0, 0.5, 0.25], ["Se", "2a", 0, 0, 0]], "relaxed_in": "r²SCAN", "starting_structure": "a calculated one from the Materials Project"}, "measured": ["The measured electron mass is 0.37 mₑ, along c, the out-of-plane mass (quoted by Zhu et al., arXiv:2108.03904, 2021).", "The measured electron mass is 0.14 ± 0.02 mₑ, in the basal plane, the transverse mass, at 10 K, by angle-resolved photoemission, on a single crystal (Chen et al., Science Advances, 2018).", "The measured electron mobility is 507 cm²/(V s), in the basal plane, at 300 K, by the Hall effect, on a single crystal (Wang et al., arXiv:2108.13809, 2021).", "Defects scatter too, so a real sample's value tends to lie below a perfect crystal's."], "ground_state": {"method": "r²SCAN", "program": "our DFT code", "energy_above_hull_meV_per_atom": 0, "magnetic_order": "none"}, "notes_on_the_results": {"notes": ["The power factor isn't converged with the carriers' mesh of wavevectors.", "The electrons lie in one valley at Γ. The band's next minimum is 0.31 eV further from the gap, in one valley at the zone-boundary point k = (0, 0, 1) in the cell's reciprocal vectors.", "The permittivities are PBEsol's, with its gap widened by 0.77 eV, as much as HSE06 widens it between PBEsol's edges. 1/ε∞ − 1/ε₀, together with the polar phonons' energy, sets how strongly those of long wavelength scatter. At shorter wavelengths the scattering keeps more of PBEsol's own screening.", "The Seebeck coefficient and the power factor are from a model with these carriers alone, in which the conductivity is a power of the energy, fitted to the Boltzmann equation's solution. The power factor is the highest within the doping that the model covers, at about 4 × 10¹⁸ per cm³. The model leaves out scattering by dopants, screening by their carriers, and phonon drag. In our tests on 19 samples of seven crystals, within the doping that it covers, it gave 0.3 to 1.4 times the measured Seebeck coefficients, and typically 0.8 times. It gave 1.2 to 6 times four measured power factors. With a third as many wavevectors the power factor is 29% higher, so it isn't converged and is probably too high.", "With PBEsol's own bands (conductivity mass 0.16 mₑ) and electronic permittivity (13.4), the mobility would be about 1.5 times as high. With a third as many wavevectors for the carriers, the mobility is 22% higher, so a finer mesh would probably lower it further. That is for the mean. The coarser mesh gives 490 in the basal plane and 180 along c.", "The static permittivity comes out at about 220, and is too unsure to be among the values.", "So large a static permittivity rests on soft harmonic phonons, in a functional that didn't relax the structure, and may be far off. Seven such crystals got 0.5 to 4.7 times their measured values, and typically 1.2 times."]}, "run_times": {"this_property": ["ABINIT, PBEsol search for band valleys with its ground state (5 atoms, bands with spin–orbit coupling): 25 min on 32 vCPUs (Intel Xeon).", "ABINIT, PBEsol DFPT electron–phonon coupling with its ground state and iterative Boltzmann mobilities (5 atoms, 4×4×4 q-mesh, k-meshes up to 78×78×78 near the band edge, bands with spin–orbit coupling): 6.5 h on 60 vCPUs (AMD EPYC)."]}}